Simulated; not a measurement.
{"formula": "Cs2Sr2BiP", "space_group": "P4mm", "property": "spin–orbit splittings at the band edges", "method": {"name": "r²SCAN with spin–orbit coupling", "program": "dft", "known_error": "In our tests on 11 semiconductors with no atom heavier than tellurium, r²SCAN's split-off energies were typically 5% under the measured ones (in Carrier and Wei, arXiv:cond-mat/0403409), while its gaps are usually too narrow, and its spin splittings have had only one test against measurement (Sakano et al., arXiv:1205.3005)."}, "notes": ["The bands, and so the gap, were made self-consistent with spin–orbit coupling, with no atom moved.", "The remaining notes are on the crystal's structure and ground state.", "Without spin–orbit coupling, the gap in r²SCAN+rVV10 of a compound of Pb, Bi or Po can be far wider than the real one, as it is in PbTe and Bi₂Te₃.", "With spin–orbit coupling a gap in r²SCAN+rVV10 is usually too narrow, so it needn't be nearer the real one than the gap without."], "structure": {"cell": {"a": 5.513, "c": 8.573}, "sites": [["Cs", "1a", 0, 0, 0], ["Cs", "1b", 0.5, 0.5, 0.2484], ["Sr", "2c", 0.5, 0, 0.6511], ["Bi", "1a", 0, 0, 0.4305], ["P", "1b", 0.5, 0.5, 0.8115]], "relaxed_in": "r²SCAN+rVV10", "starting_structure": "a calculated one from the Open Quantum Materials Database"}, "values": {"r²SCAN_gap_without_the_coupling_eV": 1.46, "r²SCAN_gap_with_the_coupling_eV": 1.09, "valence_top_at": "Γ", "conduction_bottom_at": "Γ", "valence_spin_splitting_meV": 0, "valence_spin_splitting_coefficient_α_eV_Å": "under 0.05", "conduction_spin_splitting_meV": 0, "conduction_spin_splitting_coefficient_α_eV_Å": 0.14}, "ground_state": {"method": "r²SCAN+rVV10", "program": "dft", "energy_above_hull_meV_per_atom": 36, "magnetic_order": "none"}, "notes_on_the_results": {"notes": ["Without the coupling, neither edge is a threefold level that lies clear of the other bands, so no split-off energy is given.", "Spins at the valence edge: the band's two branches lie within 1 meV of each other. Near Γ they have no splitting that is linear in k, or one with a coefficient under 0.05 eV Å. The fit gives about 0.030, which is too small to be resolved here.", "Spins at the conduction edge: the band's two branches lie within 1 meV of each other. Near Γ they part by 2αk, with a linear coefficient α of 0.14 eV Å across [0 0 1] and next to nothing along it. The spins circle round the point at right angles to k, in Rashba's pattern. Their component along any one axis makes up at most 50% of their squared length, with each direction of k weighted by its splitting squared. Rashba's pattern makes up 100% of the spins' squared length, with the same weights."]}, "run_times": {"this_property": ["r²SCAN single point, 2 runs (6 atoms): 7 s (36 k-points) and 12 s (150 k-points) on 4 vCPUs (Intel Xeon).", "r²SCAN single point with band energies, 2 runs (6 atoms, 36 k-points): 7 s (bands at 3 k-points) and 15 s (bands at 43 k-points) on 4 vCPUs (Intel Xeon).", "r²SCAN+SOC single point with band energies (6 atoms, 36 k-points, with a search for the band edges over many further k-points): 11 s on 16 vCPUs (AMD EPYC).", "Together these used 5.7 vCPU-minutes."]}}